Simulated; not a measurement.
{"formula": "La3IrNSe", "space_group": "P2_1/m", "property": "Bader charges", "method": {"name": "r²SCAN+rVV10, with Bader's analysis of the density", "program": "our DFT code", "known_error": "In our tests on over 100 crystals, our DFT code's and VASP's mean charges of an element differed by 0.01 e in the median, and by about 0.3 e at most, in perchlorates, where our DFT code's match a calculation with all the electrons."}, "notes": ["Sites are numbered by element in the order of the structure's list, and are given only where an element's atoms differ by 0.05 e or more.", "A Bader charge is not an oxidation state: in a salt it's usually smaller, and in an alloy it also counts how the atoms share the space.", "Our own script averages the atoms' charges, and gives any maximum of the density on a bond between two like atoms of a non-metal or metalloid to those atoms.", "Electrons between the atoms, as in an electride, count as an atom's unless the density has a maximum there.", "The values leave out spin–orbit coupling."], "values": {"mean_charges_e": {"La": 1.6, "Ir": -1.77, "N": -1.65, "Se": -1.39}, "charges_of_unlike_sites_e": {"La1": 1.42, "La2": 1.77, "La3": 1.62}, "mean_basin_volumes_Å3": {"La": 25.4, "Ir": 37.0, "N": 16.0, "Se": 37.9}}, "structure": {"cell": {"a": 8.819, "b": 4.112, "c": 9.366, "beta": 100.17}, "sites": [["La", "2e", 0.0809, 0.25, 0.3558], ["La", "2e", 0.3286, 0.25, 0.9921], ["La", "2e", 0.619, 0.25, 0.3445], ["Ir", "2e", 0.1497, 0.25, 0.6566], ["N", "2e", 0.5873, 0.25, 0.1002], ["Se", "2e", 0.6669, 0.25, 0.7087]], "relaxed_in": "r²SCAN+rVV10", "starting_structure": "a calculated one from the Alexandria database"}, "ground_state": {"method": "r²SCAN+rVV10", "program": "our DFT code", "energy_above_hull_meV_per_atom": 123, "magnetic_order": "none"}, "run_times": {"this_property": ["Our DFT code, r²SCAN+rVV10 single point with Bader charges (12 atoms, 252 k-points): 30 s on 16 vCPUs (Intel Xeon)."]}}